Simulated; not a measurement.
{"formula": "C12H10N4O6", "space_group": "C2/c", "property": "spin–orbit splittings at the band edges", "method": {"name": "r²SCAN with spin–orbit coupling", "program": "dft", "known_error": "In our tests on 11 semiconductors with no atom heavier than tellurium, r²SCAN's split-off energies were typically 5% under the measured ones (in Carrier and Wei, arXiv:cond-mat/0403409), while its gaps are usually too narrow, and its spin splittings have had only one test against measurement (Sakano et al., arXiv:1205.3005)."}, "notes": ["The bands, and so the gap, were made self-consistent with spin–orbit coupling, with no atom moved.", "The crystal has an inversion, which with time reversal keeps every level twofold, so no band's spins are split.", "Coordinates of k are in the reciprocal axes of the conventional cell."], "caution": "The crystal's structure or ground state is in some doubt; see the notes after the results.", "structure": {"cell": {"a": 12.196, "b": 7.128, "c": 15.109, "beta": 109.29}, "sites": [["C", "8f", 0.0543, 0.0323, 0.2895], ["C", "8f", 0.1368, 0.4709, 0.468], ["C", "8f", 0.1516, 0.0364, 0.9508], ["C", "8f", 0.1605, 0.099, 0.2868], ["C", "8f", 0.2389, 0.4015, 0.6374], ["C", "8f", 0.2436, 0.4702, 0.5523], ["H", "8f", 0.0849, 0.3468, 0.4683], ["H", "8f", 0.0826, 0.4076, 0.9697], ["H", "8f", 0.1379, 0.0887, 0.0135], ["H", "8f", 0.1597, 0.3439, 0.6437], ["H", "8f", 0.1566, 0.4764, 0.4029], ["O", "8f", 0.0407, 0.1057, 0.6181], ["O", "8f", 0.087, 0.2851, 0.1556], ["O", "8f", 0.2431, 0.3404, 0.8171], ["N", "8f", 0.0533, 0.0391, 0.8738], ["N", "8f", 0.1677, 0.186, 0.2013]], "relaxed_in": "r²SCAN+rVV10", "starting_structure": "a measured one from the Crystallography Open Database"}, "values": {"r²SCAN_gap_without_the_coupling_eV": 1.99, "r²SCAN_gap_with_the_coupling_eV": 1.99, "valence_top_at": "near k = (0.96, 0.24, 0.04)", "conduction_bottom_at": "zone-boundary point k = (1, 0, 0)", "valence_spin_splitting_meV": 0, "valence_spin_splitting_coefficient_α_eV_Å": 0, "conduction_spin_splitting_meV": 0, "conduction_spin_splitting_coefficient_α_eV_Å": 0}, "ground_state": {"method": "r²SCAN+rVV10", "program": "dft", "energy_above_hull_meV_per_atom": 538, "magnetic_order": "none"}, "notes_on_the_results": {"notes": ["Without the coupling, neither edge is a threefold level that lies clear of the other bands, so no split-off energy is given.", "The remaining notes are on the crystal's structure and ground state.", "In our tests on crystals of molecules, so narrow a gap in r²SCAN+rVV10 was typically 25 to 40% narrower than HSE06's, which may itself be too narrow."]}, "run_times": {"this_property": ["r²SCAN single point, 2 runs (64 atoms): 6 s (15 k-points) and 13 s (72 k-points) on 16 vCPUs (AMD EPYC).", "r²SCAN single point with band energies, 2 runs (64 atoms, 15 k-points): 9 s (bands at 15 k-points) and 15 s (bands at 53 k-points) on 16 vCPUs (AMD EPYC).", "r²SCAN+SOC single point with band energies (64 atoms, 15 k-points, with a search for the band edges over many further k-points): 25 s on 16 vCPUs (AMD EPYC).", "Together these used 18 vCPU-minutes."]}}